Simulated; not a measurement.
{"material": "monolayer MoSi₂N₄ on NiSi₂(111)", "family": "contacts to monolayer semiconductors", "design": {"channel": "MoSi2N4", "contact": "NiSi2", "face": null}, "system": "monolayer MoSi₂N₄ on NiSi₂(111)", "channel": "MoSi₂N₄", "contact": "NiSi₂", "contact_structure": "fluorite", "contact_face": "(111)", "method": "One unstrained sheet on a slab of the contact, relaxed in r²SCAN+rVV10 by our DFT code, with 0.1 eV of Gaussian smearing, from a structure that the learned potential PET-MAD had chosen and relaxed. The free sheet's HSE06 band edges, with spin–orbit shifts from r²SCAN in VASP, are placed by the electrostatic potential at the sheet's innermost atoms. The values are the cells' weighted mean.", "check_against_measurements": {"summary": "Against published spectra of 18 monolayers on clean conductors (such as those of Bruix et al.), hole barriers were 0.20 eV off (root mean square, and 0.64 at worst), and the change from one channel to another 0.13 eV off, while three monolayer transistors' electron barriers (Xing et al. and Liu et al.) were 0.16 to 0.63 eV under the calculated ones. The change from one contact to another is much less sure: in those spectra it was 0.23 eV off, no better than predicting no change (0.20), and in devices, mostly of thicker flakes that were calculated as one sheet, it was 0.34 eV off against 0.42, a gain that rests on one laboratory's series, with only 5 of 14 large calculated changes measured at half their size or more. One more measured contact gave no result, as its relaxation didn't settle. A later comparison, with one spectrum each of MoSSe, WSSe, PtTe₂, phosphorene, arsenene and PbI₂ (such as that of Sakano et al.), was worse: their hole barriers were 0.38 eV off (0.73 for phosphorene), and a change of channel 0.41 eV, against 0.73 for predicting none. Beyond those, only the dichalcogenides of Mo and W, PtSe₂, InSe and GaSe were compared. The other properties, the metallic compounds and most of the other contacts weren't.", "properties": {"electron barrier": {"bar": "missed, with an error of 0.23 eV in a change of contact in spectra, against 0.20 for predicting no change, though it met the bar in devices and, over all the spectra, for a change of channel", "least_change_taken_as_resolved": "0.45 eV"}, "hole barrier": {"bar": "missed, with an error of 0.23 eV in a change of contact in spectra, against 0.20 for predicting no change, though it met the bar in devices and, over all the spectra, for a change of channel", "least_change_taken_as_resolved": "0.45 eV"}}, "failed": {"a barrier's change between two contacts, against spectra": "an error in a change of 0.23 eV, against a bar of 0.40 and 0.20 for predicting no change, though it beat that against devices"}}, "limits": "This is an ideal, clean and static contact to an undoped sheet, unlike a metal that is evaporated straight onto one. The free sheet's edges are moved rigidly, which leaves out the contact's screening of the gap and the mixing of their states. Barriers read from transistors can be far lower. Only pure Fe, Co and Ni have spin, and no charge density wave is looked for, though a contact's free top layer can relax into one. The sheet can shift one thin slab's work function by up to about 0.3 eV.", "definitions": "The electron barrier is the sheet's conduction edge less the Fermi level, and the hole barrier the Fermi level less its valence edge. The spacing is between the two facing planes of atoms. The work of separation parts the two without letting either relax.", "free_sheet": {"structure": "MoSi₂N₄ type (α₁)", "lattice_A": [2.889, 2.889], "ionisation_energy_eV": 5.873, "electron_affinity_eV": 3.496}, "values": {"electron_barrier_eV": 0.861, "hole_barrier_eV": 1.516, "work_function_of_slab_underside_eV": 4.66, "vacuum_level_change_on_adding_sheet_eV": -0.307, "rigid_work_of_separation_J_per_m2": 0.318, "spacing_between_outer_planes_A": 3.348}, "cells": [{"contact_thickness": "9 planes", "contact_strains": [0.0056, 0.0056], "area_A2": 50.61, "weight": 0.5, "values": {"electron_barrier_eV": 0.833, "hole_barrier_eV": 1.544, "work_function_of_slab_underside_eV": 4.627, "vacuum_level_change_on_adding_sheet_eV": -0.301, "rigid_work_of_separation_J_per_m2": 0.317, "spacing_between_outer_planes_A": 3.353}, "largest_force_eV_per_A": 0.009, "structure_from_learned_potential": {"cell_A": [[-1.445, 7.507, 0.0], [-5.779, -5.004, 0.0], [0.0, 0.0, 32.241]], "symbols": ["Mo", "N", "Si", "N", "N", "Si", "N", "Mo", "N", "Si", "N", "N", "Si", "N", "Mo", "N", "Si", "N", "N", "Si", "N", "Mo", "N", "Si", "N", "N", "Si", "N", "Mo", "N", "Si", "N", "N", "Si", "N", "Mo", "N", "Si", "N", "N", "Si", "N", "Mo", "N", "Si", "N", "N", "Si", "N", "Si", "Si", "Si", "Si", "Ni", "Ni", "Ni", "Ni", "Si", "Si", "Si", "Si", "Si", "Si", "Si", "Si", "Ni", "Ni", "Ni", "Ni", "Si", "Si", "Si", "Si", "Si", "Si", "Si", "Si", "Ni", "Ni", "Ni", "Ni", "Si", "Si", "Si", "Si"], "positions_A": [[-11.437, 0.077, 21.742], [-11.438, 1.746, 23.002], [-11.437, 1.746, 24.736], [-9.992, 0.912, 25.241], [-11.438, 1.747, 20.482], [-11.436, 1.746, 18.75], [-9.991, 0.914, 18.249], [-12.882, 2.58, 21.742], [-12.883, 4.249, 23.002], [-12.882, 4.248, 24.736], [-11.437, 3.414, 25.241], [-12.882, 4.25, 20.481], [-12.881, 4.25, 18.748], [-11.437, 3.414, 18.249], [-9.992, 2.58, 21.742], [-9.993, 4.249, 23.002], [-9.993, 4.248, 24.736], [-8.548, 3.414, 25.241], [-9.993, 4.248, 20.48], [-9.991, 4.248, 18.744], [-8.546, 3.415, 18.248], [-11.437, 5.082, 21.741], [-11.438, 6.75, 23.002], [-11.437, 6.75, 24.736], [-9.992, 5.916, 25.241], [-11.439, 6.752, 20.479], [-11.436, 6.751, 18.743], [-9.991, 5.917, 18.256], [-7.103, 2.58, 21.742], [-7.104, 4.249, 23.002], [-7.104, 4.248, 24.736], [-5.658, 3.414, 25.241], [-7.104, 4.249, 20.48], [-7.102, 4.248, 18.747], [-5.658, 3.414, 18.248], [-8.548, 5.082, 21.74], [-8.549, 6.751, 23.002], [-8.548, 6.75, 24.736], [-7.103, 5.916, 25.241], [-8.547, 6.752, 20.48], [-8.546, 6.751, 18.743], [-7.1, 5.916, 18.248], [-9.993, 7.584, 21.74], [-9.993, 9.253, 23.002], [-9.993, 9.252, 24.736], [-8.548, 8.419, 25.241], [-9.993, 9.254, 20.481], [-9.99, 9.254, 18.748], [-8.547, 8.42, 18.25], [-0.724, 3.76, 14.643], [-3.607, 1.257, 14.644], [0.001, 0.003, 14.625], [-2.889, -2.502, 14.644], [-2.168, -0.418, 13.898], [-5.058, -2.919, 13.899], [-2.89, 3.336, 13.892], [-5.777, 0.835, 13.896], [-1.446, 1.67, 13.191], [-4.335, -0.834, 13.196], [-2.168, 5.423, 13.192], [-5.058, 2.922, 13.191], [-5.779, 0.834, 11.599], [-2.889, 3.336, 11.599], [-5.056, -2.919, 11.599], [-2.167, -0.417, 11.599], [-1.445, 1.668, 10.835], [-4.334, -0.834, 10.835], [-2.167, 5.421, 10.835], [-5.056, 2.919, 10.835], [-0.722, 3.753, 10.055], [-3.612, 1.251, 10.055], [0.0, 0.0, 10.055], [-2.889, -2.502, 10.055], [-5.056, 2.919, 8.468], [-2.167, 5.421, 8.468], [-4.334, -0.834, 8.468], [-1.445, 1.668, 8.468], [-0.722, 3.753, 7.752], [-3.612, 1.251, 7.752], [0.0, 0.0, 7.752], [-2.889, -2.502, 7.752], [-5.779, 0.834, 7.0], [-2.889, 3.336, 7.0], [-5.056, -2.919, 7.0], [-2.167, -0.417, 7.0]]}, "structure_after_dft": {"cell_A": [[-1.445, 7.507, 0.0], [-5.779, -5.004, 0.0], [0.0, 0.0, 32.241]], "symbols": ["Mo", "N", "Si", "N", "N", "Si", "N", "Mo", "N", "Si", "N", "N", "Si", "N", "Mo", "N", "Si", "N", "N", "Si", "N", "Mo", "N", "Si", "N", "N", "Si", "N", "Mo", "N", "Si", "N", "N", "Si", "N", "Mo", "N", "Si", "N", "N", "Si", "N", "Mo", "N", "Si", "N", "N", "Si", "N", "Si", "Si", "Si", "Si", "Ni", "Ni", "Ni", "Ni", "Si", "Si", "Si", "Si", "Si", "Si", "Si", "Si", "Ni", "Ni", "Ni", "Ni", "Si", "Si", "Si", "Si", "Si", "Si", "Si", "Si", "Ni", "Ni", "Ni", "Ni", "Si", "Si", "Si", "Si"], "positions_A": [[-11.445, 0.069, 21.6], [-11.445, 1.738, 22.845], [-11.445, 1.738, 24.58], [-10.0, 0.904, 25.076], [-11.445, 1.738, 20.357], [-11.445, 1.738, 18.625], [-10.002, 0.904, 18.131], [-12.89, 2.572, 21.6], [-12.89, 4.24, 22.844], [-12.89, 4.24, 24.579], [-11.445, 3.406, 25.075], [-12.89, 4.24, 20.354], [-12.891, 4.239, 18.62], [-11.445, 3.405, 18.13], [-10.0, 2.572, 21.6], [-10.0, 4.24, 22.845], [-10.0, 4.24, 24.579], [-8.556, 3.406, 25.075], [-10.0, 4.239, 20.356], [-10.0, 4.241, 18.622], [-8.556, 3.407, 18.124], [-11.445, 5.074, 21.6], [-11.445, 6.742, 22.845], [-11.445, 6.742, 24.579], [-10.0, 5.908, 25.076], [-11.446, 6.742, 20.356], [-11.445, 6.741, 18.621], [-10.0, 5.908, 18.132], [-7.111, 2.572, 21.599], [-7.111, 4.24, 22.844], [-7.111, 4.24, 24.579], [-5.666, 3.406, 25.075], [-7.111, 4.24, 20.354], [-7.11, 4.239, 18.618], [-5.666, 3.404, 18.124], [-8.556, 5.074, 21.6], [-8.556, 6.742, 22.845], [-8.556, 6.742, 24.579], [-7.111, 5.908, 25.075], [-8.555, 6.743, 20.356], [-8.557, 6.742, 18.622], [-7.11, 5.909, 18.13], [-10.001, 7.576, 21.6], [-10.0, 9.244, 22.844], [-10.0, 9.244, 24.579], [-8.556, 8.41, 25.075], [-10.001, 9.245, 20.354], [-10.001, 9.245, 18.62], [-8.558, 8.41, 18.126], [-0.719, 3.756, 14.775], [-3.609, 1.251, 14.773], [0.002, 0.002, 14.778], [-2.89, -2.5, 14.775], [-2.165, -0.416, 14.07], [-5.055, -2.918, 14.071], [-2.888, 3.337, 14.073], [-5.776, 0.836, 14.07], [-1.443, 1.669, 13.377], [-4.332, -0.833, 13.378], [-2.165, 5.423, 13.378], [-5.056, 2.921, 13.377], [-5.779, 0.834, 11.792], [-2.889, 3.336, 11.792], [-5.056, -2.919, 11.792], [-2.167, -0.417, 11.792], [-1.445, 1.668, 11.018], [-4.334, -0.834, 11.018], [-2.167, 5.421, 11.018], [-5.056, 2.919, 11.018], [-0.722, 3.753, 10.246], [-3.612, 1.251, 10.246], [0.0, 0.0, 10.246], [-2.889, -2.502, 10.246], [-5.056, 2.919, 8.66], [-2.167, 5.421, 8.66], [-4.334, -0.834, 8.66], [-1.445, 1.668, 8.66], [-0.722, 3.753, 7.968], [-3.612, 1.251, 7.968], [0.0, 0.0, 7.968], [-2.889, -2.502, 7.968], [-5.779, 0.834, 7.261], [-2.889, 3.336, 7.261], [-5.056, -2.919, 7.261], [-2.167, -0.417, 7.261]]}}, {"contact_thickness": "12 planes", "contact_strains": [0.0056, 0.0056], "area_A2": 50.61, "weight": 0.5, "values": {"electron_barrier_eV": 0.89, "hole_barrier_eV": 1.487, "work_function_of_slab_underside_eV": 4.694, "vacuum_level_change_on_adding_sheet_eV": -0.313, "rigid_work_of_separation_J_per_m2": 0.32, "spacing_between_outer_planes_A": 3.343}, "largest_force_eV_per_A": 0.014, "structure_from_learned_potential": {"cell_A": [[-1.445, 7.507, 0.0], [-5.779, -5.004, 0.0], [0.0, 0.0, 35.445]], "symbols": ["Mo", "N", "Si", "N", "N", "Si", "N", "Mo", "N", "Si", "N", "N", "Si", "N", "Mo", "N", "Si", "N", "N", "Si", "N", "Mo", "N", "Si", "N", "N", "Si", "N", "Mo", "N", "Si", "N", "N", "Si", "N", "Mo", "N", "Si", "N", "N", "Si", "N", "Mo", "N", "Si", "N", "N", "Si", "N", "Si", "Si", "Si", "Si", "Ni", "Ni", "Ni", "Ni", "Si", "Si", "Si", "Si", "Si", "Si", "Si", "Si", "Ni", "Ni", "Ni", "Ni", "Si", "Si", "Si", "Si", "Si", "Si", "Si", "Si", "Ni", "Ni", "Ni", "Ni", "Si", "Si", "Si", "Si", "Si", "Si", "Si", "Si", "Ni", "Ni", "Ni", "Ni", "Si", "Si", "Si", "Si"], "positions_A": [[-5.089, -2.914, 24.945], [-5.09, -1.245, 26.205], [-5.089, -1.246, 27.94], [-3.644, -2.08, 28.445], [-5.09, -1.246, 23.684], [-5.088, -1.245, 21.949], [-3.643, -2.078, 21.451], [-6.534, -0.412, 24.944], [-6.535, 1.257, 26.205], [-6.534, 1.256, 27.94], [-5.089, 0.422, 28.445], [-6.535, 1.258, 23.683], [-6.533, 1.256, 21.948], [-5.088, 0.422, 21.454], [-3.644, -0.412, 24.944], [-3.645, 1.257, 26.205], [-3.645, 1.256, 27.94], [-2.2, 0.422, 28.445], [-3.645, 1.258, 23.681], [-3.643, 1.258, 21.944], [-2.197, 0.423, 21.453], [-5.089, 2.09, 24.944], [-5.09, 3.759, 26.205], [-5.089, 3.758, 27.94], [-3.644, 2.925, 28.445], [-5.09, 3.76, 23.684], [-5.088, 3.76, 21.949], [-3.644, 2.927, 21.452], [-0.755, -0.412, 24.944], [-0.756, 1.257, 26.205], [-0.756, 1.256, 27.94], [0.69, 0.422, 28.445], [-0.755, 1.258, 23.684], [-0.754, 1.257, 21.949], [0.691, 0.423, 21.45], [-2.2, 2.09, 24.944], [-2.201, 3.759, 26.205], [-2.2, 3.758, 27.94], [-0.755, 2.925, 28.445], [-2.2, 3.76, 23.683], [-2.199, 3.761, 21.948], [-0.754, 2.925, 21.45], [-3.644, 4.592, 24.944], [-3.645, 6.262, 26.205], [-3.645, 6.26, 27.94], [-2.2, 5.427, 28.445], [-3.645, 6.261, 23.683], [-3.642, 6.262, 21.948], [-2.198, 5.428, 21.448], [-0.724, 3.758, 17.727], [-3.614, 1.253, 17.731], [-0.004, 0.002, 17.728], [-2.891, -2.502, 17.727], [-2.171, -0.42, 16.98], [-5.061, -2.921, 16.983], [-2.892, 3.336, 16.98], [-5.784, 0.834, 16.979], [-1.449, 1.667, 16.28], [-4.339, -0.834, 16.28], [-2.171, 5.422, 16.276], [-5.06, 2.92, 16.28], [-5.779, 0.834, 14.693], [-2.889, 3.336, 14.693], [-5.056, -2.919, 14.693], [-2.167, -0.417, 14.693], [-1.445, 1.668, 13.913], [-4.334, -0.834, 13.913], [-2.167, 5.421, 13.913], [-5.056, 2.919, 13.913], [-0.722, 3.753, 13.161], [-3.612, 1.251, 13.161], [0.0, 0.0, 13.161], [-2.889, -2.502, 13.161], [-5.056, 2.919, 11.59], [-2.167, 5.421, 11.59], [-4.334, -0.834, 11.59], [-1.445, 1.668, 11.59], [-0.722, 3.753, 10.843], [-3.612, 1.251, 10.843], [0.0, 0.0, 10.843], [-2.889, -2.502, 10.843], [-5.779, 0.834, 10.05], [-2.889, 3.336, 10.05], [-5.056, -2.919, 10.05], [-2.167, -0.417, 10.05], [-2.889, -2.502, 8.47], [0.0, 0.0, 8.47], [-3.612, 1.251, 8.47], [-6.501, -1.251, 8.47], [-5.779, 0.834, 7.756], [-2.889, 3.336, 7.756], [-5.056, -2.919, 7.756], [-2.167, -0.417, 7.756], [-5.056, 2.919, 7.0], [-2.167, 5.421, 7.0], [-4.334, -0.834, 7.0], [-1.445, 1.668, 7.0]]}, "structure_after_dft": {"cell_A": [[-1.445, 7.507, 0.0], [-5.779, -5.004, 0.0], [0.0, 0.0, 35.445]], "symbols": ["Mo", "N", "Si", "N", "N", "Si", "N", "Mo", "N", "Si", "N", "N", "Si", "N", "Mo", "N", "Si", "N", "N", "Si", "N", "Mo", "N", "Si", "N", "N", "Si", "N", "Mo", "N", "Si", "N", "N", "Si", "N", "Mo", "N", "Si", "N", "N", "Si", "N", "Mo", "N", "Si", "N", "N", "Si", "N", "Si", "Si", "Si", "Si", "Ni", "Ni", "Ni", "Ni", "Si", "Si", "Si", "Si", "Si", "Si", "Si", "Si", "Ni", "Ni", "Ni", "Ni", "Si", "Si", "Si", "Si", "Si", "Si", "Si", "Si", "Ni", "Ni", "Ni", "Ni", "Si", "Si", "Si", "Si", "Si", "Si", "Si", "Si", "Ni", "Ni", "Ni", "Ni", "Si", "Si", "Si", "Si"], "positions_A": [[-5.095, -2.92, 24.739], [-5.095, -1.251, 25.983], [-5.095, -1.252, 27.718], [-3.65, -2.086, 28.214], [-5.095, -1.252, 23.494], [-5.095, -1.252, 21.761], [-3.651, -2.085, 21.268], [-6.54, -0.418, 24.738], [-6.539, 1.25, 25.982], [-6.539, 1.251, 27.717], [-5.095, 0.417, 28.214], [-6.54, 1.25, 23.492], [-6.539, 1.249, 21.757], [-5.094, 0.415, 21.268], [-3.65, -0.418, 24.738], [-3.65, 1.251, 25.983], [-3.65, 1.251, 27.717], [-2.206, 0.416, 28.214], [-3.65, 1.251, 23.493], [-3.65, 1.25, 21.758], [-2.204, 0.418, 21.268], [-5.095, 2.084, 24.738], [-5.094, 3.753, 25.983], [-5.095, 3.753, 27.718], [-3.65, 2.919, 28.214], [-5.095, 3.753, 23.494], [-5.094, 3.753, 21.761], [-3.652, 2.919, 21.267], [-0.761, -0.418, 24.738], [-0.761, 1.25, 25.983], [-0.761, 1.25, 27.718], [0.684, 0.416, 28.214], [-0.76, 1.251, 23.494], [-0.761, 1.25, 21.761], [0.685, 0.416, 21.268], [-2.206, 2.085, 24.738], [-2.206, 3.753, 25.982], [-2.206, 3.753, 27.717], [-0.761, 2.919, 28.214], [-2.206, 3.754, 23.492], [-2.207, 3.753, 21.757], [-0.761, 2.918, 21.268], [-3.65, 4.587, 24.738], [-3.65, 6.255, 25.982], [-3.65, 6.255, 27.717], [-2.206, 5.421, 28.213], [-3.649, 6.255, 23.492], [-3.649, 6.256, 21.757], [-2.205, 5.421, 21.259], [-0.721, 3.754, 17.922], [-3.61, 1.252, 17.926], [0.002, 0.001, 17.922], [-2.887, -2.501, 17.923], [-2.165, -0.418, 17.215], [-5.055, -2.918, 17.213], [-2.886, 3.338, 17.215], [-5.779, 0.835, 17.216], [-1.444, 1.668, 16.519], [-4.332, -0.832, 16.519], [-2.165, 5.422, 16.516], [-5.054, 2.919, 16.519], [-5.779, 0.834, 14.934], [-2.889, 3.336, 14.934], [-5.056, -2.919, 14.934], [-2.167, -0.417, 14.934], [-1.445, 1.668, 14.16], [-4.334, -0.834, 14.16], [-2.167, 5.421, 14.16], [-5.056, 2.919, 14.16], [-0.722, 3.753, 13.385], [-3.612, 1.251, 13.385], [0.0, 0.0, 13.385], [-2.889, -2.502, 13.385], [-5.056, 2.919, 11.837], [-2.167, 5.421, 11.837], [-4.334, -0.834, 11.837], [-1.445, 1.668, 11.837], [-0.722, 3.753, 11.06], [-3.612, 1.251, 11.06], [0.0, 0.0, 11.06], [-2.889, -2.502, 11.06], [-5.779, 0.834, 10.288], [-2.889, 3.336, 10.288], [-5.056, -2.919, 10.288], [-2.167, -0.417, 10.288], [-2.889, -2.502, 8.702], [0.0, 0.0, 8.702], [-3.612, 1.251, 8.702], [-6.501, -1.251, 8.702], [-5.779, 0.834, 8.008], [-2.889, 3.336, 8.008], [-5.056, -2.919, 8.008], [-2.167, -0.417, 8.008], [-5.056, 2.919, 7.294], [-2.167, 5.421, 7.294], [-4.334, -0.834, 7.294], [-1.445, 1.668, 7.294]]}}], "run_times": ["starting structure from the learned potential PET-MAD, 2 runs (85 to 97 atoms): 52 to 59 s each on 16 vCPUs (AMD EPYC).", "r²SCAN+rVV10 relaxation in our DFT code (85 atoms): 497 s on 16 vCPUs (AMD EPYC).", "r²SCAN+rVV10 single point in our DFT code, 2 runs (85 to 97 atoms): 80 to 309 s each on 60 vCPUs (AMD EPYC).", "r²SCAN+rVV10 single points on the whole and its two parts in our DFT code (85 atoms): 118 s on 16 vCPUs (AMD EPYC).", "r²SCAN+rVV10 relaxation in our DFT code (97 atoms): 212 s on 60 vCPUs (AMD EPYC).", "r²SCAN+rVV10 single points on the whole and its two parts in our DFT code (97 atoms): 81 s on 60 vCPUs (AMD EPYC)."]}